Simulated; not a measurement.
{"formula": "LaBi3", "space_group": "I4/mmm", "property": "relaxed structure and formation energy", "method": {"name": "r²SCAN+rVV10", "program": "dft"}, "notes": ["A learned potential took the relaxation's first steps, and DFT finished it. No distortion of lower symmetry was looked for, except any that an order of spins or orbitals brings, so the crystal may be unstable against one.", "The values with spin–orbit coupling rest on a further run, with no atom moved. All the others leave it out.", "The hull is built from a list of measured and predicted phases of these elements, in the same method. Most of those were relaxed by a learned potential and then loosely by DFT, which in a few left the potential's cell as it was.", "Without spin–orbit coupling, which lowers free atoms of Tl, Pb, Bi and Po, the cohesive energy is too high.", "The states at the Fermi level are averaged over about 0.1 eV.", "A label such as Bi1 counts that element's sites, in the structure's order.", "The formation energy is relative to double hcp La and rhombohedral Bi."], "structure": {"cell": {"a": 4.712, "c": 11.209}, "sites": [["La", "2a", 0, 0, 0], ["Bi", "2b", 0, 0, 0.5], ["Bi", "4d", 0, 0.5, 0.25]], "relaxed_in": "r²SCAN+rVV10", "before_relaxation": {"source": "a calculated one from the Alexandria database", "space_group": "I4/mmm", "cell": {"a": 4.749, "c": 11.318}, "sites": [["La", "2a", 0, 0, 0], ["Bi", "2b", 0, 0, 0.5], ["Bi", "4d", 0, 0.5, 0.25]]}}, "values": {"formation_energy_eV_per_atom": -0.609, "energy_above_hull_meV_per_atom": 56, "cohesive_energy_eV_per_atom": 3.58, "band_gap_eV": 0.0, "states_at_fermi_level_per_eV_per_atom": 0.64, "unenhanced_sommerfeld_coefficient_mJ_per_K2_per_mol_of_atoms": 1.51, "density_g_per_cm3": 10.22, "volume_Å3_per_atom": 31.11, "magnetic_order": "none", "formation_energy_with_spin_orbit_eV_per_atom": -0.614, "band_gap_with_spin_orbit_eV": 0.0, "states_at_fermi_level_with_spin_orbit_per_eV_per_atom": 0.64, "dimensions_of_bonding": 3, "is_polar": false, "nearest_neighbours_Å": {"Bi–Bi": 3.33, "La–Bi": 3.33}, "neighbours": {"La": "12 Bi (4 at 3.33 and 8 at 3.66 Å) [cuboctahedron]", "Bi1": "4 La at 3.33 Å and 8 Bi at 3.66 Å [cuboctahedron]", "Bi2": "8 Bi (4 at 3.33 and 4 at 3.66 Å) and 4 La at 3.66 Å"}, "lowest_mixture_of_other_formulas": [{"formula": "LaBi2", "space_group": "C2/m", "share_of_atoms": 0.75, "formation_energy_eV_per_atom": -0.887, "structure_is_from": "our own calculations"}, {"formula": "Bi", "share_of_atoms": 0.25}], "energy_above_that_mixture_meV_per_atom": 56}, "notes_on_the_results": {"notes": ["Another structure of this formula, one from the Materials Project in space group Pm-3m, lies 28 meV per atom below the crystal. That structure has a formation energy of −0.637 eV per atom and 30.8 Å³ per atom, and is listed with 4 atoms in its primitive cell. On its own mesh of k-points, that structure's gap is zero in r²SCAN+rVV10.", "The relaxed crystal is itself among the listed phases, one built by analogy with a form of PrBi₃.", "No moments survive from a start with parallel spins."], "on_the_method": {"known_error": "On compounds with a large volume per atom in our tests, it missed measured formation enthalpies by 0.06 eV per atom and volumes by 1.7% on average. Its competing phases and elements may have used any of our builds. Put on one zero, their energies agreed within 0.13 meV per atom in nine of ten, but about one magnetic run in fifty ended in another state."}}, "run_times": {"relaxation_and_ground_state": ["The learned potential PET-MAD, first guess at the structure, which DFT may not use (4 atoms): 7 s on 4 vCPUs (AMD EPYC).", "r²SCAN+rVV10 single point, 3 runs (4 atoms): from 6 s (256 k-points, light settings) to 8 s (256 k-points, spin-polarised, light settings) on 4 vCPUs, summing to 22 s.", "r²SCAN+rVV10 relaxation (4 atoms, 288 k-points, 5 steps): 9 s on 4 vCPUs (AMD EPYC).", "r²SCAN+rVV10 relaxation (4 atoms, 1,600 k-points, 5 steps): 12 s on 16 vCPUs (AMD EPYC).", "r²SCAN+rVV10 single point with band energies (4 atoms, 400 k-points, bands at 153 k-points): 12 s on 4 vCPUs (AMD EPYC).", "r²SCAN+rVV10 single point with density of states (4 atoms, 1,125 k-points): 11 s on 4 vCPUs (Intel Xeon).", "r²SCAN+rVV10+SOC single point with density of states (4 atoms, 1,125 k-points): 12 s on 16 vCPUs (AMD EPYC).", "Together these used 10 vCPU-minutes."]}}